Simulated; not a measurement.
{"formula": "YPd2Sb", "space_group": "Fm-3m", "property": "Seebeck coefficient against doping and temperature", "of": {"carriers": "holes"}, "method": {"name": "Boltzmann equation at a constant relaxation time, on HSE06's bands with spin–orbit coupling, as our own script fitted them to its levels and r²SCAN's", "program": "The DFT code and BoltzTraP2 26.3.1", "known_error": "In our tests on five undoped semimetals at 300 K, it had the wrong sign in two, and missed the measured coefficients by 8 to 79 μV/K, while it gave another, Fe₂VAl, a false gap of about 1 eV. In later tests with the DFT code on ScAs and WSi₂, whose bands overlap by over 1 eV, it had the right signs, and missed their small coefficients by up to 7 μV/K. Our only test on a doped crystal whose bands overlap by over 0.1 eV in r²SCAN was Cu₃SbSe₄, which is really a semiconductor, and there it missed measured coefficients by up to 370 μV/K."}, "notes": ["Each mass is that of one parabolic band with as many holes and the same conductivity or Seebeck coefficient. Those are of the holes alone, and count the undoped crystal's own among them.", "While one sign of carrier conducts, the coefficient depends on how the relaxation time changes with energy, and not on its length. The second set of values has scattering in proportion to the density of states, which in doped crystals missed measurements by more, nearly always falling short, and sometimes had the wrong sign. Among undoped semimetals it had the measured sign in CoSi, NbP, NbAs, TaAs and ScAs, but on r²SCAN's bands not in Fe₂VAl.", "Doping only moves the Fermi level in the static crystal's bands, which is crude at 10²¹ per cm³. Phonon drag and polarons are left out, and whether the crystal can be so doped or so heated isn't calculated."], "caution": "Some of these results are doubtful; see the notes after them.", "values": {"net_doping_per_cm3": [1e+18, 1e+19, 1e+20, 1e+21], "seebeck_coefficient_microvolt_per_K": {"300 K": [-7, -7, -8, -6], "600 K": [-13, -13, -13, -5], "900 K": [-15, -15, -14, -3]}, "seebeck_coefficient_with_scattering_by_density_of_states_microvolt_per_K": {"300 K": [-11, -11, -10, 29], "600 K": [-2, -2, 1, 29], "900 K": [3, 3, 5, 22]}, "conductivity_over_relaxation_time_1e18_per_ohm_m_s": {"300 K": [190, 190, 190, 170], "600 K": [190, 190, 190, 180], "900 K": [190, 190, 190, 180]}, "undoped_seebeck_coefficient_microvolt_per_K": {"300 K": -7, "600 K": -13, "900 K": -15}, "undoped_seebeck_coefficient_with_scattering_by_density_of_states_microvolt_per_K": {"300 K": -11, "600 K": -2, "900 K": 3}, "undoped_conductivity_over_relaxation_time_1e18_per_ohm_m_s": {"300 K": 190, "600 K": 190, "900 K": 190}, "undoped_carriers_of_each_sign_per_cm3": {"300 K": 7.7e+20, "600 K": 8.2e+20, "900 K": 9e+20}, "fermi_level_below_the_valence_band_top_eV": {"300 K": [0.56, 0.56, 0.57, 0.65], "600 K": [0.56, 0.56, 0.57, 0.66], "900 K": [0.56, 0.56, 0.57, 0.67]}, "conductivity_mass_in_electron_masses": {"300 K": [0.17, 0.17, 0.18, 0.23], "600 K": [0.19, 0.19, 0.19, 0.24], "900 K": [0.21, 0.21, 0.21, 0.26]}, "seebeck_mass_in_electron_masses": {"300 K": [0.62, 0.62, 0.61, 0.4], "600 K": [0.57, 0.57, 0.56, 0.48], "900 K": [0.56, 0.56, 0.56, 0.53]}, "overlap_of_these_bands_eV": 0.71}, "structure": {"cell": {"a": 6.773}, "sites": [["Y", "4a", 0, 0, 0], ["Pd", "8c", 0.25, 0.25, 0.25], ["Sb", "4b", 0.5, 0.5, 0.5]], "relaxed_in": "r²SCAN", "starting_structure": "a calculated one from the Materials Cloud three-dimensional crystals database, as copied in the data set Massive Atomic Diversity"}, "ground_state": {"method": "r²SCAN", "program": "dft", "energy_above_hull_meV_per_atom": 120, "magnetic_order": "none"}, "notes_on_the_results": {"notes": ["The bands are r²SCAN's, corrected by a fit to HSE06's own levels at 76 k-points. Near the edges the fit misses a point that is left out of it by about 15 meV, on average.", "The bands have an overlap of 0.71 eV, against an overlap of 0.76 eV in r²SCAN with spin–orbit coupling. A narrow gap or an overlap can change much with the method, and these results with it.", "Within 0.3 eV of their top, the valence bands have maxima at a point near k = (0.22, 0.22, 0) (12 valleys). Here k is in the reciprocal axes of the conventional cell. Valleys with a barrier of under 15 meV between them count as one.", "BoltzTraP2 interpolated the bands from 612 k-points that symmetry leaves distinct, and misses further points in and around the overlap by about 3 meV.", "If the real crystal has a gap, even HSE06 may leave it too narrow or closed, since the structure was relaxed without one, which can move the bonds that set it.", "The undoped crystal's own electrons and holes change the coefficient by 10 μV/K or more up to 10²¹ per cm³ at 300 K, up to 10²¹ at 600 K and up to 10²¹ at 900 K, and the second set's often at heavier doping and lower temperature too. Those values, of which some even have their sign reversed, hang on the overlap, and on giving electrons and holes the same relaxation time.", "The undoped values hang on the overlap, and the coefficient above all on the assumption that electrons and holes have the same relaxation time. At 900 K the two sets disagree even in its sign, so the bands alone don't settle it.", "No doping that was calculated gives the coefficient the carriers' own sign, so they have no power factor."]}, "run_times": {"this_property": ["r²SCAN+SOC single point with band energies, 4 runs (4 atoms, 9×9×9 k-mesh): from 13 s (bands at 8 k-points) to 24 s (bands at 54 k-points) on 4 vCPUs (AMD EPYC), summing to 80 s.", "r²SCAN+SOC single point with band energies, 5 runs (4 atoms, 9×9×9 k-mesh): from 9 s to 16 s (both of those: bands at 123 k-points) on 16 vCPUs (AMD EPYC), summing to 60 s.", "Gaussian-process model of a hybrid's correction to the bands, 4 runs: 2 s each on 4 vCPUs (Intel Xeon), summing to 8 s.", "HSE06+SOC single point with band energies, 3 runs (4 atoms, 4×4×4 k-mesh, light settings): from 26 s (bands at 20 k-points) to 33 s (bands at 28 k-points) on 16 vCPUs (AMD EPYC), summing to 86 s.", "BoltzTraP2, band interpolation and Boltzmann transport (4 atoms, 7 bands, 612 irreducible k-points): 23 s on 4 vCPUs (Intel Xeon).", "BoltzTraP2, band interpolation and search for valleys (4 atoms, 7 bands, 612 irreducible k-points): 21 s on 4 vCPUs (Intel Xeon).", "Together these used 48 vCPU-minutes."]}}